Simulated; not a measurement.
{"formula": "C18H16BNO4", "space_group": "Cc", "property": "effective masses", "method": {"name": "r²SCAN+rVV10 without spin–orbit coupling or phonons, as the bare bands' conductivity masses, averaged over each edge's carriers at 300 K", "program": "The DFT code and BoltzTraP2 26.3.1"}, "notes": ["A carrier's mass is the harmonic mean over directions.", "The distance to the next band is the least at one k-point, among the states within 0.1 eV of the edge.", "A density-of-states mass gives the effective density of states at 300 K, and can lie under the conductivity mass where a band isn't parabolic.", "Values are capped at 50 mₑ. A heavier mass is only rough, and the interpolation's noise can make it far too light.", "Coordinates of k are in the reciprocal axes of the conventional cell.", "The remaining notes are on the crystal's structure and ground state.", "In a crystal of molecules, the gap in r²SCAN+rVV10 was typically 35 to 45% narrower than by G₀W₀ in our tests."], "caution": "Some of these results are doubtful; see the notes after them.", "values": {"electron_mass_mₑ": 31, "electron_masses_by_direction_mₑ": {"along [101]": 15, "at 28° from [10−1]": 34, "along b": "over 50"}, "electron_density_of_states_mass_mₑ": 18, "effective_density_of_conduction_states_at_300_K_per_cm3": 1.9e+21, "conduction_bottom_at": "near k = (0.34, 1, −0.08)", "distance_to_the_next_conduction_band_eV": 0.0, "hole_mass_mₑ": "over 50", "hole_masses_by_direction_mₑ": {"along [10−1]": 21, "at 29° from [101]": "over 50", "along b": "over 50"}, "hole_density_of_states_mass_mₑ": 19, "effective_density_of_valence_states_at_300_K_per_cm3": 2.1e+21, "valence_top_at": "Γ", "distance_to_the_next_valence_band_eV": 0.0}, "structure": {"cell": {"a": 7.165, "b": 17.036, "c": 12.165, "beta": 90.68}, "sites": [["C", "4a", 0, 0.009, 0], ["C", "4a", 0.0455, 0.0385, 0.4099], ["C", "4a", 0.1343, 0.2695, 0.8108], ["C", "4a", 0.1556, 0.3749, 0.35], ["C", "4a", 0.137, 0.0377, 0.0711], ["C", "4a", 0.1641, 0.2944, 0.3537], ["C", "4a", 0.1638, 0.1897, 0.8005], ["C", "4a", 0.1989, 0.4127, 0.2519], ["C", "4a", 0.1925, 0.3226, 0.7301], ["C", "4a", 0.2319, 0.0556, 0.3954], ["C", "4a", 0.2462, 0.3689, 0.1604], ["C", "4a", 0.2518, 0.2877, 0.1669], ["C", "4a", 0.2521, 0.1636, 0.7051], ["C", "4a", 0.2836, 0.2973, 0.6372], ["C", "4a", 0.2977, 0.2355, 0.0737], ["C", "4a", 0.3111, 0.2162, 0.6253], ["C", "4a", 0.3264, 0.0207, 0.055], ["C", "4a", 0.3705, 0.0264, 0.4667], ["H", "4a", 0.1156, 0.4078, 0.4219], ["H", "4a", 0.098, 0.0726, 0.1416], ["H", "4a", 0.1389, 0.2599, 0.4267], ["H", "4a", 0.1159, 0.1485, 0.8621], ["H", "4a", 0.1949, 0.4762, 0.2473], ["H", "4a", 0.2258, 0.1937, 0.2725], ["H", "4a", 0.1716, 0.2059, 0.0439], ["H", "4a", 0.2787, 0.3967, 0.0831], ["H", "4a", 0.2736, 0.1013, 0.6931], ["H", "4a", 0.3533, 0.2697, 0.0062], ["H", "4a", 0.3283, 0.3386, 0.5748], ["H", "4a", 0.3811, 0.1947, 0.5528], ["H", "4a", 0.3543, 0.478, 0.5147], ["H", "4a", 0.433, 0.0418, 0.1118], ["H", "4a", 0.3978, 0.1904, 0.0986], ["H", "4a", 0.4382, 0.4387, 0.8549], ["B", "4a", 0.5133, 0.1109, 0.3508], ["O", "4a", 0.042, 0.4481, 0.9365], ["O", "4a", 0.0426, 0.3077, 0.8911], ["O", "4a", 0.1373, 0.3966, 0.7558], ["O", "4a", 0.3106, 0.1014, 0.317], ["N", "4a", 0.2105, 0.2538, 0.2636]], "relaxed_in": "r²SCAN+rVV10", "starting_structure": "a measured one from the Crystallography Open Database"}, "ground_state": {"method": "r²SCAN+rVV10", "program": "dft", "energy_above_hull_meV_per_atom": 188, "magnetic_order": "none"}, "notes_on_the_results": {"notes": ["Electrons, whose edge lies at a point near k = (0.34, 1, −0.08): 15.3 mₑ along [101], 34.0 at 28° from [10−1] and 420 along b, with a harmonic mean of 30.9. Their density-of-states mass, with all bands and valleys, is 17.7 mₑ. At the edge's own wavevector, the next band lies 0.05 eV higher. Among the states within 0.1 eV of the edge, that vertical distance falls to zero.", "Holes, whose edge lies at Γ: 20.6 mₑ along [10−1], 210 at 29° from [101] and 360 along b, with a harmonic mean of 53. Their density-of-states mass, with all bands and valleys, is 19.4 mₑ. At the edge's own wavevector, the next band lies 0.05 eV lower. Among the states within 0.1 eV of the edge, that vertical distance falls to zero.", "The interpolation failed our checks on a uniform k-mesh of 72 points, so these masses are from one of 216, with any finer points near the band edges.", "A check of the slopes at some points suggests that the interpolation makes the holes about 9% too light.", "The remaining notes are on the crystal's structure and ground state.", "Its volume ends 6% smaller than in the measured structure from which it began. The calculation leaves out thermal and zero-point expansion."], "on_the_method": {"known_error": "We have no test on crystals of molecules or on bands as narrow as its electrons' and holes', whose masses depend strongly on the functional, and whose real carriers often hop as small polarons."}}, "run_times": {"this_property": ["r²SCAN+rVV10 single point with band energies, 11 runs (80 atoms, 16 k-points): from 17 s (bands at 1 k-point) to 6.8 min (bands at 320 k-points) on 16 vCPUs (Intel Xeon), summing to 35 min.", "BoltzTraP2, band interpolation and Boltzmann transport, 2 runs (80 atoms, 6 bands): 2 s (104 irreducible k-points) and 6 s (362 irreducible k-points) on 4 vCPUs (AMD EPYC).", "Together these used 9.5 vCPU-hours."]}}